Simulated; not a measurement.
{"formula": "Sr3AlO", "space_group": "Pm-3m", "property": "phonon-limited electrical resistivity", "method": {"name": "An attempt at harmonic phonons and their coupling to each spin's electrons by linear response in PBEsol, without spin–orbit coupling", "program": "dft", "known_error": "It leaves out magnons and disorder of the spins, and in our tests it gave 0.24 to 0.79 times the measured resistivities of seven magnets that are ordered at 300 K, and Fe's current a polarisation of 21%, against 77% measured in a film (arXiv:2412.20531)."}, "notes": ["It's in PBEsol since we don't run r²SCAN's linear response on magnets.", "The remaining notes are on the crystal's structure and ground state.", "r²SCAN+rVV10 can give a metal moments that are too large, or that the real one lacks, and can choose the wrong order."], "caution": "The crystal's structure or ground state is in some doubt; see the notes after the results.", "values": {"resistivity_300K_microohm_cm": null}, "structure": {"cell": {"a": 5.149}, "sites": [["Sr", "3c", 0, 0.5, 0.5], ["Al", "1a", 0, 0, 0], ["O", "1b", 0.5, 0.5, 0.5]], "relaxed_in": "r²SCAN+rVV10", "starting_structure": "a calculated one from the Alexandria database"}, "ground_state": {"method": "r²SCAN+rVV10", "program": "dft", "energy_above_hull_meV_per_atom": 14, "magnetic_order": "antiferromagnetic"}, "notes_on_the_results": {"notes": ["No value is given. PBEsol loses its moments, so the response would be of another state than the ground state's. Either state may be the real one.", "The remaining notes are on the crystal's structure and ground state.", "In its magnetic order, a distortion strains the crystal by up to 1.5% and shifts atoms by up to 0.01 Å, which is averaged out in the structure that is given."]}, "run_times": {"this_property": ["PBEsol single point (20 atoms, 18 k-points, spin-polarised): 21 s on 4 vCPUs (Intel Xeon).", "PBEsol relaxation, 3 runs (20 atoms): from 6 s (196 k-points, 4 steps) to 13 s (196 k-points, spin-polarised, 2 steps) on 16 vCPUs (AMD EPYC), summing to 31 s.", "Together these used 9.7 vCPU-minutes."]}}